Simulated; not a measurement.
{"formula": "Ca8Pt3Au2", "space_group": "Cmmm", "property": "plasma frequency and Fermi velocity", "method": {"name": "r²SCAN", "program": "The DFT code and BoltzTraP2 26.3.1", "known_error": "In our tests on 28 metals, its plasma frequencies missed the measured ones by 13% in the median and were mostly too high, most of all in the magnets Fe and FeSn, at 1.7 and 2.6 times the measured."}, "notes": ["BoltzTraP2 interpolated the bands from 312 irreducible k-points. The sums over the Fermi surface are at 300 K, without spin–orbit coupling. The plasma frequency is Drude's, unscreened. All electrons are taken to have one mean free path λ, which isn't calculated. Correlations that make electrons heavier are left out."], "structure": {"cell": {"a": 9.956, "b": 14.165, "c": 4.98}, "sites": [["Ca", "4i", 0, 0.1198, 0], ["Ca", "4i", 0, 0.3813, 0], ["Ca", "8q", 0.2478, 0.3808, 0.5], ["Pt", "2c", 0.5, 0, 0.5], ["Pt", "4g", 0.2473, 0, 0], ["Au", "4j", 0, 0.2495, 0.5]], "relaxed_in": "r²SCAN", "starting_structure": "a calculated one from the Alexandria database"}, "values": {"plasma_frequency_eV": 2.97, "rms_fermi_velocity_1e5_m_per_s": 4.85, "resistivity_times_mean_free_path_1e-16_ohm_m2": 28.0, "lowest_plasma_frequency_eV": 2.84, "highest_plasma_frequency_eV": 3.16, "resistivity_times_mean_free_path_along_best_axis_1e-16_ohm_m2": 25.1, "resistivity_times_mean_free_path_along_worst_axis_1e-16_ohm_m2": 30.2}, "ground_state": {"method": "r²SCAN", "program": "dft", "energy_above_hull_meV_per_atom": 61, "magnetic_order": "none"}, "notes_on_the_results": {"notes": ["The plasma frequency is 3.16 eV along b, 2.89 along a and 2.84 along c, with a root mean square of 2.97. On their own k-mesh, these sums have 0.39 states per eV and atom at the Fermi level.", "The resistivity times λ is 25.1 × 10⁻¹⁶ Ω m² along b, 29.2 along a and 30.2 along c, with a harmonic mean of 28.0."]}, "run_times": {"this_property": ["r²SCAN single point with band energies, 5 runs (13 atoms, 120 k-points): from 15 s (bands at 48 k-points) to 2.1 min (bands at 320 k-points) on 16 vCPUs, summing to 3.9 min.", "BoltzTraP2, band interpolation and Boltzmann transport, 3 runs (13 atoms, 7 bands): from 3 s (112 irreducible k-points) to 4 s (48 irreducible k-points) on 4 vCPUs (Intel Xeon), summing to 10 s.", "Together these used 63 vCPU-minutes."]}}